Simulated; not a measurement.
{"formula": "CrRh2", "space_group": "Cmcm", "property": "magnetic ordering temperature, exchange couplings and magnons", "method": {"name": "r²SCAN linear response, with a classical Monte Carlo", "program": "The DFT code and UppASD 6.0.2"}, "notes": ["The spins are turned slightly, with all the electrons free to relax, and the energy is mapped on E = −Σ J e·e over pairs of unit vectors, so a positive J favours parallel spins.", "The model leaves out anisotropy, which can hold a collinear order against a small gain.", "The Curie–Weiss temperature is much rougher than an ordering temperature, and can have the wrong sign where couplings compete.", "A coupling's neighbours are the number of such pairs that an atom of its first site has, on average.", "An element's sites are numbered as they come in the structure.", "The remaining notes are on the crystal's structure and ground state.", "r²SCAN puts the magnetic metals Cr, Fe and Co too low in energy beside many of their compounds, so one that has been made can seem unstable, most of all where that element is among its competing phases.", "r²SCAN can give a metal moments that are too large, or that the real one lacks, and can choose the wrong order.", "r²SCAN's large moments on Cr made several metals' volumes over 5% too large in our tests."], "caution": "Some of these results are doubtful; see the notes after them.", "values": {"neel_temperature_K": null, "mean_field_temperature_K": null, "curie_weiss_temperature_K": -609, "model_keeps_the_order": false, "magnon_bandwidth_meV": null, "mean_spins_by_hirshfeld_partitioning_μB": {"Cr": 2.55}, "chief_couplings": [{"pair": "Cr–Cr", "distance_Å": 2.71, "neighbours": 2, "spins": "opposed", "J_meV": -84.2}, {"pair": "Cr–Cr", "distance_Å": 3.74, "neighbours": 2, "spins": "parallel", "J_meV": -7.1}, {"pair": "Cr–Cr", "distance_Å": 4.32, "neighbours": 2, "spins": "parallel", "J_meV": -11.9}, {"pair": "Cr–Cr", "distance_Å": 4.62, "neighbours": 2, "spins": "opposed", "J_meV": -5.7}, {"pair": "Cr–Cr", "distance_Å": 4.62, "neighbours": 2, "spins": "opposed", "J_meV": -2.5}, {"pair": "Cr–Cr", "distance_Å": 4.64, "neighbours": 4, "spins": "half opposed", "J_meV": -8.9}, {"pair": "Cr–Cr", "distance_Å": 5.41, "neighbours": 2, "spins": "parallel", "J_meV": 10.8}, {"pair": "Cr–Cr", "distance_Å": 7.16, "neighbours": 2, "spins": "parallel", "J_meV": 13.8}]}, "structure": {"cell": {"a": 2.706, "b": 13.884, "c": 4.316}, "sites": [["Cr", "4c", 0, 0.1102, 0.25], ["Rh", "4c", 0, 0.4447, 0.25], ["Rh", "4c", 0, 0.7743, 0.25]], "relaxed_in": "r²SCAN", "starting_structure": "a calculated one from the Alexandria database"}, "ground_state": {"method": "r²SCAN", "program": "dft", "energy_above_hull_meV_per_atom": 47, "magnetic_order": "antiferromagnetic"}, "notes_on_the_results": {"notes": ["In this calculation it is a metal. The moment on Rh2 (0.19 μB) counts as induced, and not as a spin. Induced moments are by Hirshfeld's partitioning. The spins of Cr are given the atoms' own moments, by Hirshfeld's partitioning, since the DFT code's figure for the moment that turns with each is much smaller, or of the other sign. The magnons depend on that choice, and are rough.", "All of one atom's couplings add up to: Cr +206 meV. In such a sum each counts as positive where it favours this order. The model fades them out between 12 and 24 Å, and each sum is of the faded ones, though the chief couplings are given whole. Pairs that the crystal's symmetry relates have different couplings in this order, which no Heisenberg model on a rigid lattice would give. The couplings are therefore averaged, and then add up to: Cr +213 meV. In the model, parallel spins lie 185 meV per spin above this order, with the structure held.", "Cooled in UppASD, the model ends in a spiral or canted state, 2.9 meV per spin below this order. That gain is 2.7% of the cooled state's energy. In that state the Cr–Cr pairs at 4.32 Å that are parallel in this order have a mean cosine of −0.50, and the Cr–Cr pairs at 5.09 Å that are opposed in this order have a mean cosine of +0.50. That is for the averaged couplings. With those that were calculated, a small turn lowers this order's energy.", "In a classical Monte Carlo (UppASD) the cooled state orders at 344 K, against 844 K in mean field. Since that state isn't the collinear order that was calculated, neither of its temperatures is given as a value. Couplings from small turns may not hold so far from the calculated order, so they suggest only that turning some spins would lower it. In one direction its order has next to no stiffness, since its layers or chains are hardly coupled or since couplings cancel, and a lone layer or chain of such spins never quite orders. So the Monte Carlo's figure is only an estimate: the temperature at which the order spreads across the finite sample that was simulated, or across one of its layers. Whether and where the real crystal orders would depend on its anisotropy and on quantum fluctuations, which are left out.", "The response is on a k-mesh of 576 points, with a smearing of 0.1 eV.", "A metal's distant couplings converge slowly. In our test on 142 metals of up to 16 atoms, by the force theorem, a k-mesh 1.5 times as fine, with the couplings faded out by 36 Å, changed the mean-field temperature by a median 1%. It changed those stiffnesses and magnon speeds that we would give as values by a median 3%, and one in ten by over 14%, and it reversed the order's stability against small turns in 9 of the metals."]}, "run_times": {"this_property": ["r²SCAN single point (12 atoms, 96 k-points, spin-polarised, light settings): 12 s on 4 vCPUs (Intel Xeon).", "r²SCAN single point with exchange couplings (12 atoms, 576 k-points, spin-polarised): 14 min on 16 vCPUs (Intel Xeon).", "UppASD, classical Heisenberg Monte Carlo temperature scan with the model's ground state (4 spins and 2,844 couplings per cell, supercells of some thousands of spins): 49 min on 4 vCPUs (AMD EPYC).", "Together these used 7.1 vCPU-hours."]}}